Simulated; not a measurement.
{"formula": "Cs2CaF4", "space_group": "I4/mmm", "property": "phonon spectrum", "method": {"name": "harmonic phonons by finite displacements in r²SCAN", "program": "The DFT code for the forces and phonopy 4.13 for the interpolation, with our own scripts for the force constants and sums", "known_error": "In our tests of r²SCAN on insulators without moments, the highest optical frequency at Γ, without any longitudinal shift, was typically 1.3% from the measured one (91 crystals) and the entropy at 298 K 1.2% (62), with nine in ten within about 6 and 4%, but one soft polar mode was 30% too low."}, "notes": ["The force constants are from frozen waves at 10 distinct wavevectors, on a superlattice that is at least 12 Å across.", "The LO–TO splitting is from Born charges and ε∞ found by perturbation theory with r²SCAN.", "The optical frequencies at Γ are without the shift of the longitudinal modes.", "The sums over the modes are given whether or not the crystal survives to each temperature, and leave out anharmonicity and thermal expansion.", "An instability between the calculated wavevectors could be missed, as could a weak one to a uniform strain.", "The Debye temperature is that of a Debye spectrum with the same mean frequency, and can lie far from the usual one, which rests on the sound waves.", "The dispersion's lines are in the reciprocal axes of the conventional cell, and run from Γ up to the wave that doubles the primitive cell. A point with * is interpolated, which is least sure for the lowest branches, and can make a real mode imaginary. At ζ = 0 the longitudinal modes have their shift for that direction.", "Wavevectors q are in the reciprocal axes of the conventional cell.", "The remaining notes are on the crystal's structure and ground state.", "The gap of a halide in r²SCAN is typically 25 to 35% too narrow, by our tests."], "values": {"has_imaginary_modes": false, "highest_frequency_cm-1": 446, "optical_frequencies_at_gamma_cm-1": [54, 54, 87, 88, 88, 109, 118, 118, 118, 118, 139, 178, 178, 235, 309, 330, 392, 392], "highest_longitudinal_frequency_at_gamma_cm-1": 443, "frequencies_at_zone_boundary_cm-1": {"q = (0, 0, 1)": [25, 25, 47, 47, 68, 79, 89, 89, 116, 116, 120, 122, 122, 139, 177, 177, 228, 336, 392, 392, 400], "q = (1/2, 0, 1/2)": [50, 50, 55, 60, 66, 81, 92, 93, 114, 128, 135, 146, 160, 171, 189, 212, 292, 316, 342, 391, 414], "q = (1/2, 1/2, 0)": [57, 59, 62, 66, 66, 71, 78, 84, 91, 115, 124, 154, 176, 177, 209, 285, 294, 294, 331, 354, 439]}, "dispersion_cm-1": {"(ζ, 0, 0)": {"ζ = 0": [0, 0, 0, 54, 54, 87, 88, 109, 114, 118, 119, 119, 124, 139, 178, 234, 235, 309, 330, 392, 443], "ζ = 1/4*": [31, 34, 53, 57, 58, 79, 88, 96, 119, 124, 128, 129, 163, 163, 171, 227, 256, 307, 328, 392, 438], "ζ = 1/2": [50, 50, 54, 63, 64, 81, 92, 93, 114, 128, 135, 146, 160, 171, 187, 213, 287, 328, 335, 391, 414], "ζ = 3/4*": [41, 45, 48, 54, 75, 77, 90, 91, 120, 124, 126, 133, 140, 169, 172, 221, 245, 301, 363, 392, 427], "ζ = 1": [25, 25, 47, 47, 68, 79, 89, 89, 116, 116, 120, 122, 122, 139, 177, 177, 228, 336, 392, 392, 400]}, "(ζ, ζ, 0)": {"ζ = 0": [0, 0, 0, 54, 54, 87, 88, 109, 114, 118, 119, 119, 124, 139, 178, 234, 235, 309, 330, 392, 443], "ζ = 1/8*": [20, 30, 45, 54, 57, 81, 96, 102, 109, 119, 130, 133, 136, 150, 188, 231, 237, 306, 329, 389, 445], "ζ = 1/4": [42, 47, 54, 62, 62, 76, 98, 98, 107, 112, 139, 143, 164, 175, 216, 225, 249, 302, 328, 380, 446], "ζ = 3/8*": [54, 56, 58, 64, 65, 75, 88, 92, 95, 113, 132, 147, 173, 193, 201, 270, 271, 298, 330, 365, 442], "ζ = 1/2": [57, 59, 62, 66, 66, 71, 78, 84, 91, 115, 124, 154, 176, 177, 209, 285, 294, 294, 331, 354, 439]}, "(0, 0, ζ)": {"ζ = 0": [0, 0, 0, 54, 54, 87, 88, 88, 118, 118, 119, 119, 139, 146, 178, 178, 238, 309, 392, 392, 415], "ζ = 1/4*": [8, 8, 22, 53, 53, 86, 88, 88, 117, 117, 120, 120, 139, 143, 178, 178, 236, 313, 392, 392, 413], "ζ = 1/2": [16, 16, 42, 51, 51, 84, 88, 88, 116, 116, 121, 121, 136, 139, 177, 177, 232, 322, 392, 392, 408], "ζ = 3/4*": [22, 22, 48, 48, 60, 81, 89, 89, 116, 116, 122, 122, 126, 139, 177, 177, 229, 332, 392, 392, 403], "ζ = 1": [25, 25, 47, 47, 68, 79, 89, 89, 116, 116, 120, 122, 122, 139, 177, 177, 228, 336, 392, 392, 400]}}, "density_of_states": {"bin_width_cm-1": 25, "percent_of_modes": [0, 5, 19, 12, 11, 10, 5, 7, 5, 2, 1, 5, 3, 4, 2, 4, 1, 4]}, "mean_frequency_cm-1": 167, "mean_frequency_by_element_cm-1": {"Cs": 63, "Ca": 250, "F": 199}, "debye_temperature_of_the_mean_frequency_K": 321, "widest_gap_cm-1": 0, "zero_point_energy_meV_per_atom": 31.1, "vibrational_free_energy_meV_per_atom": {"50 K": 30, "100 K": 25, "200 K": 2, "298 K": -31, "600 K": -176, "1000 K": -427}, "vibrational_entropy_J_per_K_mol_atoms": {"50 K": 5.9, "100 K": 14.9, "200 K": 28.1, "298 K": 37.0, "600 K": 53.8, "1000 K": 66.4}, "isochoric_heat_capacity_J_per_K_mol_atoms": {"50 K": 9.5, "100 K": 16.2, "200 K": 21.5, "298 K": 23.2, "600 K": 24.5, "1000 K": 24.8}, "isochoric_specific_heat_at_298_K_J_per_g_K": 0.425, "mean_on_site_force_constant_N_per_m": {"Cs": 35, "Ca": 171, "F": 58}, "rms_displacement_along_one_axis_at_298_K_Å": {"Cs": 0.136, "Ca": 0.098, "F": 0.153}, "rms_displacement_along_one_axis_at_0_K_Å": {"Cs": 0.047, "Ca": 0.047, "F": 0.077}, "rms_displacement_by_axis_at_298_K_Å": {"Cs": {"c": 0.126, "perpendicular to c": 0.141}, "Ca": {"c": 0.111, "perpendicular to c": 0.091}, "F": {"c": 0.147, "perpendicular to c": 0.155}}}, "structure": {"cell": {"a": 4.491, "c": 14.869}, "sites": [["Cs", "4e", 0, 0, 0.3508], ["Ca", "2a", 0, 0, 0], ["F", "4c", 0, 0.5, 0], ["F", "4e", 0, 0, 0.1513]], "relaxed_in": "r²SCAN", "starting_structure": "a calculated one from the Materials Project"}, "ground_state": {"method": "r²SCAN", "program": "dft", "energy_above_hull_meV_per_atom": 0, "magnetic_order": "none"}, "notes_on_the_results": {"notes": ["The zone's boundary is listed only where a wave doubles the cell. The softest mode there has 67% of its kinetic energy on Cs, 21% on F and 12% on Ca, and moves the atoms mostly perpendicular to c.", "The spectrum has no gap wider than 6 cm⁻¹."]}, "run_times": {"this_property": ["r²SCAN single point, 25 runs: from 5 s (7 atoms, 128 k-points) to 32 s (14 atoms, 64 k-points) on 4 vCPUs (AMD EPYC), summing to 8.6 min.", "r²SCAN single point, 24 runs (28 atoms, 32 k-points): 14 to 22 s each on 16 vCPUs, summing to 7.1 min.", "r²SCAN DFPT permittivity and Born charges with their ground state (7 atoms, 75 k-points, further k-points of its own for the field's response): 15 s on 4 vCPUs (AMD EPYC).", "phonopy, phonon spectrum and thermal properties from given force constants (7 atoms): 2 s on 4 vCPUs (Intel Xeon).", "phonopy, phonon density of states from given force constants (7 atoms): 2 s on 4 vCPUs (Intel Xeon).", "phonopy, phonon dispersion from given force constants (7 atoms): 2 s on 4 vCPUs (Intel Xeon).", "Together these used 2.5 vCPU-hours."]}}